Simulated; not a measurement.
{"step": "cyclo[CH2CH2CHCHCH]* → CpH* + H*", "abbreviations": {"CpH": "cyclopentadiene, C5H6"}, "face": "C54-TiSi₂(111)", "about": "Part of a network of reactions for the thermal atomic layer deposition of TiSi2 on itself. The slab was cut from the crystal at rev-vdW-DF2's lattice (a = 4.805, b = 8.267, c = 8.541 Å), and is 6.9 Å thick, with its lowest 42% of atoms held and Si outermost. In rev-vdW-DF2 it had the lowest surface energy of 26 endings of 9 low-index faces that aren't polar, each in its smallest cell, at chemical potentials midway between those of the film's equilibria with its two neighbouring solids. In rev-vdW-DF2's tests of this slab with Cl, CO and an adatom, a finer k-mesh than the energies' moved an energy of adsorption by up to 0.01 eV (1.1%), a wider cell (where the site was the same) by 0.006 eV (0.5%), and more held layers by 0.04 eV (3.5%), where the percentages are of those energies' mean size. The film is taken to be this form of the crystal, though it may grow in another, or be amorphous.", "method": "Plane-wave PAW DFT in our DFT code. rev-vdW-DF2 made the structures and vibrations, from starts that learned potentials proposed, and r²SCAN+rVV10, optB88-vdW and RPBE are single points on those structures. optB88-vdW is close kin to rev-vdW-DF2, so their agreement shows little, and RPBE has no dispersion, so it binds large fragments too weakly. A star marks what is adsorbed. Each fragment is alone in its cell on a clean face, where a film that grows is crowded and rough. Energies are electronic, with no zero-point energy unless they say so. The slab is Ti24Si48, with its lowest 30 atoms held, in a cell of 1.36 nm² by 25 Å, with a dipole correction. Its k-mesh is 2×2 shifted for structures and 3×3 for energies, which are extrapolated from a Gaussian smearing of 0.2 eV. Each energy had a search for lower electronic states. rev-vdW-DF2's also tested for a magnet, and the other methods have spin only where it found one. Wavenumbers are with the slab held still, so by the reduced mass the stretch of a bond to one of its atoms is too low, by up to about half where that atom is much the lighter. Reactants and products are each at their lowest found, and apart, from runs that aren't among those timed here. Atoms count as bonded within 1.22 times the sum of their covalent radii plus 0.1 Å, and hollows of different stacking aren't told apart.", "search": "The learned potential PET-MAD began 18 scans and 40 guesses with the bonds half made, and refined the lowest, which it also tried at 24 other places. Another learned potential climbed from 32 copies of the lowest tops. DFT tried 4 of the lowest paths, and a lower one may exist. Moves between sites and conformers are taken to be faster than the step. One calculator jumped between all these structures, which is the likely cause of any warning on its trajectory's energy.", "known_errors": ["Against 15 barriers of small molecules on Ru, Rh, Ir and NiAl, derived from measurements (three are those of functionals that match molecular beams, one of them RPBE), the mean absolute error was 0.41 eV (46% of the mean size) in rev-vdW-DF2, 0.50 (55%) in r²SCAN+rVV10, 0.35 (39%) in optB88-vdW and 0.16 (18%) in RPBE. On average rev-vdW-DF2 put the 7 from the gas 0.56 eV (77%) too low, the 5 splittings on the surface 0.29 eV (31%) too low and the 3 recombinations 0.28 eV (22%) too high. In rev-vdW-DF2, 29 differences between them of over 0.2 eV (0.87 on average) were 58% off, and 86% had the right sign. So rev-vdW-DF2 missed our pass mark (0.2 eV and 25%, with differences under 50% off and 85% right in sign). RPBE met it. Trends between faces are barely tested. No measured case had a halogen, a precursor or a large ligand, or was on Mo or a silicide.", "A random 162 steps were searched again on PET-MAD alone, about three times as hard and from another seed. In rev-vdW-DF2 its top was over 0.1 eV lower (about 14% of a typical barrier) in 24, and that much higher in 11. Only 10 of the lower ones were converged saddles that lead to the products, and those were at most 0.5 eV lower.", "As a test of the program alone, VASP made r²SCAN+rVV10 single points on the same structures for 1099 steps of smaller fragments without spin. Its barriers differed from our DFT code's by a mean 0.004 eV (0.6% of their mean size), and by at most 0.03."], "outcome": "The top is a saddle that was converged on DFT's forces, with a negative curvature along its mode. DFT relaxations from its two sides gave the structures before and after it. Those could stop at 0.05 eV/Å, so either may be a shelf and no true minimum.", "top_above_the_reactants_eV": {"rev-vdW-DF2": 0.75, "r²SCAN+rVV10": 0.81, "optB88-vdW": 0.77, "RPBE": 0.78, "range": "0.06 eV, 8% of their mean size (0.06 eV without RPBE)"}, "reaction_energy_eV": {"rev-vdW-DF2": 0.25, "r²SCAN+rVV10": 0.28, "optB88-vdW": 0.21, "RPBE": 0.37, "range": "0.16 eV, 58% of their mean size (0.07 eV without RPBE)", "signs": "agree"}, "rates": {"about": "By transition-state theory, at kT/h over the highest in free energy of the top and the two sides, with no tunnelling, diffusion or count of equivalent paths. Where two fragments meet, a constant is per site, and is to be multiplied by both coverages. The adsorbate's atoms vibrate harmonically on a rigid slab, with imaginary modes and those under 50 cm⁻¹ raised to that, which understates the entropy of what is loosely bound.", "°C": [200, 300, 400], "forward": {"rev-vdW-DF2_zero_point_change_to_the_top_eV": -0.18, "rev-vdW-DF2_prefactor_over_the_top_at_300_°C_per_s": "3.8e+12", "log10_rate_constant_per_s": {"rev-vdW-DF2": [6.5, 7.6, 8.4], "r²SCAN+rVV10": [5.8, 7.0, 7.9], "optB88-vdW": [6.2, 7.4, 8.2], "RPBE": [6.1, 7.3, 8.1], "range": [0.7, 0.6, 0.5], "range_without_RPBE": [0.7, 0.6, 0.5]}}, "backward": {"rev-vdW-DF2_zero_point_change_to_the_top_eV": -0.07, "rev-vdW-DF2_prefactor_over_the_top_at_300_°C_per_s": "3.3e+13", "log10_rate_constant_per_s": {"rev-vdW-DF2": [8.8, 9.7, 10.3], "r²SCAN+rVV10": [8.5, 9.5, 10.1], "optB88-vdW": [8.1, 9.2, 9.9], "RPBE": [9.7, 10.4, 10.9], "range": [1.6, 1.2, 1.0], "range_without_RPBE": [0.7, 0.5, 0.4]}}}, "in_rev-vdW-DF2": {"apart": {"cyclo[CH2CH2CHCHCH]*": "C to 1 Si", "CpH*": "C to 1 Si (×2)", "H*": "H to 1 Si and 1 Ti"}, "along_the_path": {"before": {"eV_against_the_top_on_the_structures_mesh": -0.72, "parting_C8–H9_Å": 1.12, "bonded": "C to 1 Si"}, "top": {"eV_against_the_top_on_the_structures_mesh": 0.0, "parting_C8–H9_Å": 1.75, "bonded": "C to 1 Si; H to 1 Si and 1 Ti"}, "after": {"eV_against_the_top_on_the_structures_mesh": -0.17, "parting_C8–H9_Å": 2.8, "bonded": "H to 1 Si and 1 Ti"}}, "at_the_top": {"bonds_to_the_slab_Å": {"C3–Si(s)": [2.09], "H9–Si(s)": [1.79], "H9–Ti(s)": [2.01]}, "own_bonds_Å": {"C1–C3": 1.44, "C3–C5": 1.53, "C5–C8": 1.51, "C1–C11": 1.4, "C8–C11": 1.41}, "bader_charge_e": -0.59, "bader_charges_e": {"C1": -0.05, "C3": -0.4, "C5": 0.04, "C8": -0.05, "C11": -0.03}, "work_function_eV": {"clean": 4.68, "with_it": 4.16}, "d_band_centre_of_the_bonded_atoms_when_clean_eV": 1.13, "largest_move_of_a_slab_atom_Å": 0.18, "wavenumbers_cm-1": "672i 60 80 105 171 252 264 480 547 632 757 774 798 857 878 894 907 948 959 1023 1039 1074 1083 1116 1227 1247 1312 1395 1414 1430 2858 3009 3031 3090 3108 3124", "structure_Å": "C1 0.00 0.00 2.43; H2 -0.30 -1.05 2.45; C3 -0.90 1.11 2.23; H4 -1.94 1.02 2.57; C5 -0.09 2.34 2.59; H6 -0.37 3.27 2.08; H7 -0.20 2.52 3.69; C8 1.32 1.86 2.36; H9 1.56 2.02 0.64; H10 2.20 2.49 2.53; C11 1.32 0.46 2.47; H12 2.20 -0.17 2.50; Si(s) -1.09 1.02 0.15; Ti(s) 0.53 2.71 -0.94; Si(s) 2.47 1.24 -0.69"}}, "run_times": ["a search for a fragment's poses with the learned potential PET-MAD (84 atoms): 616 s on 16 vCPUs (Intel Xeon).", "a search for a step's saddles with the learned potential PET-MAD (84 atoms): 2,423 s on 16 vCPUs (AMD EPYC).", "rev-vdW-DF2 search for a saddle and its ends in our DFT code, with the learned potential PET-MAD choosing the steps, 2 runs (84 atoms): 501 to 943 s each on 16 vCPUs (AMD EPYC).", "rev-vdW-DF2 relaxation of a slab in our DFT code (72 atoms): 25 s on 16 vCPUs (AMD EPYC).", "rev-vdW-DF2 single point on a slab in our DFT code, with a search for lower electronic states, 3 runs (72 to 84 atoms): 14 to 334 s each on 16 vCPUs (AMD EPYC).", "r²SCAN+rVV10 single point on a slab in our DFT code, with a search for lower electronic states, 2 runs (72 to 84 atoms): 85 to 139 s each on 16 vCPUs (AMD EPYC).", "optB88-vdW single point on a slab in our DFT code, with a search for lower electronic states, 2 runs (72 to 84 atoms): 27 to 49 s each on 16 vCPUs (AMD EPYC).", "RPBE single point on a slab in our DFT code, with a search for lower electronic states, 2 runs (72 to 84 atoms): 19 to 41 s each on 16 vCPUs (AMD EPYC).", "searches for saddles and their ends with a learned potential, and not DFT (84 atoms): 23 s on one shared H100.", "rev-vdW-DF2 force constants of an adsorbate by finite differences in our DFT code, 2 runs (84 atoms): 452 to 826 s each on 16 vCPUs (AMD EPYC)."]}